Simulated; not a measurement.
{"formula": "Ca2CeHfP4", "space_group": "P2/m", "property": "spin–orbit splittings at the band edges", "method": {"name": "r²SCAN with spin–orbit coupling", "program": "dft", "known_error": "In our tests on 11 semiconductors with no atom heavier than tellurium, r²SCAN's split-off energies were typically 5% under the measured ones (in Carrier and Wei, arXiv:cond-mat/0403409), while its gaps are usually too narrow, and its spin splittings have had only one test against measurement (Sakano et al., arXiv:1205.3005)."}, "notes": ["The bands, and so the gap, were made self-consistent with spin–orbit coupling, with no atom moved.", "The crystal has an inversion, which with time reversal keeps every level twofold, so no band's spins are split.", "The remaining notes are on the crystal's structure and ground state.", "r²SCAN leaves the 4f electron of trivalent Ce at the Fermi level, which can make an insulator a metal. A partly filled 4f shell has several states in r²SCAN, and a calculation can end in one that is up to 0.1 eV per atom above the lowest."], "caution": "The crystal's structure or ground state is in some doubt; see the notes after the results.", "values": {"r²SCAN_gap_without_the_coupling_eV": 0.34, "r²SCAN_gap_with_the_coupling_eV": 0.33, "valence_top_at": "Γ", "conduction_bottom_at": "Γ", "valence_spin_splitting_meV": 0, "valence_spin_splitting_coefficient_α_eV_Å": 0, "conduction_spin_splitting_meV": 0, "conduction_spin_splitting_coefficient_α_eV_Å": 0}, "structure": {"cell": {"a": 6.907, "b": 3.987, "c": 7.004, "beta": 108.99}, "sites": [["Ca", "1a", 0, 0, 0], ["Ca", "1e", 0.5, 0.5, 0], ["Ce", "1f", 0, 0.5, 0.5], ["Hf", "1g", 0.5, 0, 0.5], ["P", "2m", 0.2574, 0, 0.7286], ["P", "2n", 0.2708, 0.5, 0.2767]], "relaxed_in": "r²SCAN", "starting_structure": "a calculated one from the Alexandria database"}, "ground_state": {"method": "r²SCAN", "program": "dft", "energy_above_hull_meV_per_atom": 20, "magnetic_order": "none"}, "notes_on_the_results": {"notes": ["Without the coupling, the valence edge at Γ has three levels within 130 meV. With it, the second pair of levels there lies 20 meV lower than the first, and the third 132 meV lower. The closest fit to one threefold level has a split-off energy of 14 meV. That doesn't count as a value, since unrelated levels can fit so small an energy by chance.", "Without the coupling, the conduction edge isn't a threefold level that lies clear of the other bands, so it gets no split-off energy.", "The remaining notes are on the crystal's structure and ground state.", "In r²SCAN, a gap as narrow as this crystal's is often half the real one, or less.", "Its Ce comes out tetravalent, with no moment, which is doubtful in a compound without N, O, F or Cl: in our tests Ce was trivalent in all 30 such compounds that had a gap and a measured structure, though most of their formulas ask for that. So the real crystal, if it exists, may have moments on Ce, and then a narrower gap or none, whatever the method's usual error."]}, "run_times": {"this_property": ["r²SCAN+SOC single point with band energies (8 atoms, 80 k-points, with a search for the band edges over many further k-points): 21 s on 16 vCPUs (Intel Xeon)."]}}